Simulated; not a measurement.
{"formula": "BaGaSn", "space_group": "P3m1", "property": "relaxed structure and formation energy", "method": {"name": "r²SCAN", "program": "dft", "known_error": "On alloys and other crystals with few anions or none in our tests, it missed measured formation enthalpies by 0.05 eV per atom and volumes by 1.5% on average. Its competing phases and elements may have used any of our builds. Put on one zero, their energies agreed within 0.13 meV per atom in nine of ten, but about one magnetic run in fifty ended in another state."}, "notes": ["A learned potential took the relaxation's first steps, and DFT finished it. No distortion of lower symmetry was looked for, except any that an order of spins or orbitals brings, so the crystal may be unstable against one.", "The values with spin–orbit coupling rest on a further run, with no atom moved. All the others leave it out.", "The hull is built from a list of measured and predicted phases of these elements, in the same method. Most of those were relaxed by a learned potential and then loosely by DFT, which in a few left the potential's cell as it was.", "The states at the Fermi level are averaged over about 0.1 eV.", "The formation energy is relative to bcc Ba, α-Ga and grey Sn.", "r²SCAN puts grey tin, the reference for Sn, about 0.1 eV per atom too far below white tin, the metal (against the real difference in Mehl et al., arXiv:2010.07168). So a metal's formation energy can be about 0.1 eV too high for each Sn atom, as our fit to measured intermetallics also finds, with a wide scatter. That changes its energy above the hull only where elemental Sn is a competing phase."], "caution": "Some of these results are doubtful; see the notes after them.", "values": {"formation_energy_eV_per_atom": -0.664, "energy_above_hull_meV_per_atom": 9, "cohesive_energy_eV_per_atom": 3.38, "band_gap_eV": 0.0, "states_at_fermi_level_per_eV_per_atom": 0.43, "unenhanced_sommerfeld_coefficient_mJ_per_K2_per_mol_of_atoms": 1.02, "density_g_per_cm3": 5.64, "volume_Å3_per_atom": 31.99, "magnetic_order": "none", "formation_energy_with_spin_orbit_eV_per_atom": -0.666, "band_gap_with_spin_orbit_eV": 0.0, "states_at_fermi_level_with_spin_orbit_per_eV_per_atom": 0.43, "dimensions_of_bonding": 3, "is_polar": true, "nearest_neighbours_Å": {"Ga–Sn": 2.71, "Ba–Ga": 3.46}, "neighbours": {"Ba": "6 Ga (3 at 3.46 and 3 at 4.03 Å) and 6 Sn (3 at 3.61 and 3 at 3.86 Å)", "Ga": "3 Sn at 2.71 Å and 6 Ba (3 at 3.46 and 3 at 4.03 Å)", "Sn": "3 Ga at 2.71 Å and 6 Ba (3 at 3.61 and 3 at 3.86 Å)"}, "lowest_mixture_of_other_formulas": [{"formula": "BaGa4", "space_group": "I4/mmm", "share_of_atoms": 0.417, "formation_energy_eV_per_atom": -0.509, "structure_is_from": "the Materials Project"}, {"formula": "BaSn", "space_group": "Cmcm", "share_of_atoms": 0.333, "formation_energy_eV_per_atom": -0.846, "structure_is_from": "the Materials Project"}, {"formula": "BaSn2", "space_group": "P-3m1", "share_of_atoms": 0.25, "formation_energy_eV_per_atom": -0.696, "structure_is_from": "the Materials Project"}], "energy_above_that_mixture_meV_per_atom": 4}, "structure": {"cell": {"a": 4.591, "c": 5.258}, "sites": [["Ba", "1a", 0, 0, 0], ["Ga", "1b", "1/3", "2/3", 0.4231], ["Sn", "1c", "2/3", "1/3", 0.5335]], "relaxed_in": "r²SCAN", "before_relaxation": {"source": "a calculated one from the Alexandria database", "space_group": "P3m1", "cell": {"a": 4.658, "c": 5.215}, "sites": [["Ba", "1a", 0, 0, 0], ["Ga", "1b", "1/3", "2/3", 0.4215], ["Sn", "1c", "2/3", "1/3", 0.5335]]}}, "notes_on_the_results": {"notes": ["The crystal lies 9 meV per atom above another structure of this formula, one built by analogy with a form of BaGaGe, in space group P6_3/mmc. That structure has a formation energy of −0.673 eV per atom and 32.1 Å³ per atom, and is listed with 12 atoms in its primitive cell. On its own mesh of k-points, that structure's gap is zero in r²SCAN.", "No lower state came from starting with parallel or opposed spins."]}, "run_times": {"relaxation_and_ground_state": ["The learned potential PET-MAD, first guess at the structure, which DFT may not use (3 atoms): 13 s on 4 vCPUs (Intel Xeon).", "r²SCAN single point, 9 runs: from 11 s (3 atoms, 448 k-points, light settings) to 53 s (6 atoms, 256 k-points, spin-polarised, light settings) on 4 vCPUs (Intel Xeon), summing to 3.5 min.", "r²SCAN relaxation (3 atoms, 448 k-points, 4 steps): 23 s on 4 vCPUs (Intel Xeon).", "r²SCAN relaxation (3 atoms, 2,250 k-points, 6 steps): 12 s on 16 vCPUs (Intel Xeon).", "r²SCAN single point with band energies (3 atoms, 486 k-points, bands at 250 k-points): 21 s on 4 vCPUs (Intel Xeon).", "r²SCAN single point with density of states (3 atoms, 1,859 k-points): 40 s on 4 vCPUs (Intel Xeon).", "r²SCAN+SOC single point with density of states (3 atoms, 1,859 k-points): 29 s on 16 vCPUs (Intel Xeon).", "Together these used 32 vCPU-minutes."]}}